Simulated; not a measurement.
{"formula": "CaZn2Al4", "space_group": "Cmmm", "property": "electric field gradients and quadrupole couplings", "method": {"name": "r²SCAN", "program": "dft", "known_error": "In our tests on 74 crystals, 83 quadrupole couplings of various elements lay typically 10% from the measured ones, and within 25% four times in five, though small ones can be far off."}, "notes": ["The gradients are for atoms at rest. Vzz is the tensor's principal value of largest size. A coupling is the size of eQVzz/h, for the isotope's tabulated quadrupole moment Q (Stone, IAEA, INDC(NDS)-0833, 2021). A site's number counts its element's sites in the structure's order."], "caution": "Some of these results are doubtful; see the notes after them.", "structure": {"cell": {"a": 4.05, "b": 15.108, "c": 4.175}, "sites": [["Ca", "2a", 0, 0, 0], ["Zn", "4j", 0, 0.4188, 0.5], ["Al", "4i", 0, 0.314, 0], ["Al", "4j", 0, 0.1853, 0.5]], "relaxed_in": "r²SCAN", "starting_structure": "a calculated one from the Alexandria database"}, "values": {"sites": {"Ca": {"Vzz_1e21_V_per_m2": 0.8, "asymmetry": 0.28, "isotope": "43Ca", "quadrupole_coupling_size_MHz": 0.788, "highest_NQR_line_MHz": 0.168}, "Zn": {"Vzz_1e21_V_per_m2": -1.76, "asymmetry": 0.42, "isotope": "67Zn", "quadrupole_coupling_size_MHz": 5.19, "highest_NQR_line_MHz": 1.51}, "Al1": {"Vzz_1e21_V_per_m2": 1.19, "asymmetry": 0.45, "Vzz_axis": "along a", "isotope": "27Al", "quadrupole_coupling_size_MHz": 4.22, "highest_NQR_line_MHz": 1.22}, "Al2": {"Vzz_1e21_V_per_m2": 1.25, "asymmetry": 0.04, "Vzz_axis": "along c", "isotope": "27Al", "quadrupole_coupling_size_MHz": 4.43, "highest_NQR_line_MHz": 1.33}}}, "ground_state": {"method": "r²SCAN", "program": "dft", "energy_above_hull_meV_per_atom": 44, "magnetic_order": "none"}, "notes_on_the_results": {"notes": ["By Löwdin's projections, Al1's p orbital along the axis of Vzz holds 0.69 electrons, and the two across it 0.86 each on average; Al2's p orbital along the axis of Vzz holds 0.68 electrons, and the two across it 0.84 each on average. These counts move charge from anions to cations, so they compare only between sites with like neighbours, and to about 0.03 electron. In our tests an imbalance of under 0.2 electron followed the gradient poorly.", "At Ca and Zn, a coarser mesh of k-points may change the gradient by up to a quarter, or by 0.04 × 10²¹ V/m² where it is small."]}, "run_times": {"this_property": ["r²SCAN single point with electric field gradients, 2 runs (7 atoms): 9 s (1,728 k-points) and 15 s (3,234 k-points) on 16 vCPUs (AMD EPYC).", "r²SCAN single point (7 atoms, 672 k-points): 16 s on 4 vCPUs (AMD EPYC).", "Together these used 7.5 vCPU-minutes."]}}